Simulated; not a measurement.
{"formula": "Ca2Al2SiO7", "space_group": "P2_1", "property": "piezoelectric response", "method": {"name": "r²SCAN, from the Berry phases and stresses of strained cells, the Born charges and the vibrations at Γ, at 0 K", "program": "dft", "known_error": "In our tests of r²SCAN on three crystals like wurtzite, d₃₃ was 2 to 20% from the measured one, and a soft crystal's coefficients, or those whose electrons' and atoms' parts largely cancel, can be much further off."}, "notes": ["The coefficients are the independent ones of one domain, in Voigt's notation, with x along a and y in the plane of a and b. e is for a held strain, and d for a free crystal. Both change sign in the inverted crystal.", "The remaining notes are on the crystal's structure and ground state.", "The gap in r²SCAN is typically 20 to 30% too narrow, by our tests."], "caution": "The crystal's structure or ground state is in some doubt; see the notes after the results.", "values": {"largest_longitudinal_e_C_per_m2": 0.23, "largest_longitudinal_d_pC_per_N": 3.4, "largest_shear_d_pC_per_N": 11.7, "size_of_hydrostatic_d_pC_per_N": 0.7, "largest_longitudinal_g_mV_m_per_N": 38.8, "largest_thickness_coupling_k2_percent": 0.3, "largest_shear_thickness_coupling_k2_percent": 2.2, "largest_clamped_film_e31f_C_per_m2": 0.52, "largest_harvesting_figure_GPa": 2.9, "e_C_per_m2": {"e14": -0.07, "e16": 0.05, "e21": -0.1, "e22": -0.08, "e23": -0.03, "e25": 0.16, "e34": 0.15, "e36": 0.4}, "d_pC_per_N": {"d14": -0.8, "d16": 1.2, "d21": -0.5, "d22": -0.4, "d23": 0.2, "d25": 3.8, "d34": 2.4, "d36": 11.7}, "elastic_constants_GPa": {"C11": 175, "C12": 57.5, "C13": 57.1, "C22": 208, "C23": 85.0, "C33": 205, "C44": 79.2, "C55": 43.2, "C66": 34.8, "C15": -0.3, "C25": 1.6, "C35": -3.6, "C46": -3.2}}, "structure": {"cell": {"a": 5.044, "b": 7.674, "c": 7.698, "beta": 90.76}, "sites": [["Ca", "2a", 0.0042, 0, 0.3974], ["Ca", "2a", 0.0213, 0.32, 0.0721], ["Al", "2a", 0.4626, 0.5251, 0.8938], ["Al", "2a", 0.4982, 0.6662, 0.256], ["Si", "2a", 0.4472, 0.8114, 0.6068], ["O", "2a", 0.1978, 0.0247, 0.1119], ["O", "2a", 0.236, 0.3097, 0.3968], ["O", "2a", 0.2996, 0.7491, 0.425], ["O", "2a", 0.3023, 0.3338, 0.8216], ["O", "2a", 0.3077, 0.5741, 0.0902], ["O", "2a", 0.3105, 0.0008, 0.6441], ["O", "2a", 0.3204, 0.6832, 0.7535]], "relaxed_in": "r²SCAN", "starting_structure": "a calculated one from the Alexandria database"}, "ground_state": {"method": "r²SCAN", "program": "dft", "energy_above_hull_meV_per_atom": 0, "magnetic_order": "none"}, "notes_on_the_results": {"notes": ["The longitudinal e is largest in size along (x, y, z) = (0.51, 0.54, 0.67), at +0.23 C/m². Of that, +0.05 comes from the electrons with the atoms held, and +0.18 from the atoms' shifts, to which the vibration at 103 cm⁻¹ (52% O and 35% Ca, by kinetic energy) gives +0.14.", "A plate's most nearly longitudinal thickness vibration has a coupling k² of up to 0.3%, with the plate's normal along (x, y, z) = (0.63, 0.48, 0.60). Along it, the static permittivity with the cell held is 9.5, and the stiffness against stretching is 170 GPa. A shear thickness vibration's k² is up to 2.2%, with the normal along (x, y, z) = (−0.07, 0.73, 0.68). Its motion is along (x, y, z) = (0.99, −0.03, 0.11), with an e of 0.29 C/m² in size and a stiffness at zero field of 38.7 GPa. The static permittivity along that normal is 10.5.", "In a film that its substrate holds in the plane, the transverse coefficient e₃₁,f, which is the charge on its faces for a stretch in the plane, is up to 0.52 C/m² in size, with the film's normal along (x, y, z) = (0.35, 0.43, 0.83). With that normal, e₃₁,f is −0.52 C/m² for a stretch along (x, y, z) = (0.72, −0.69, 0.05), against +0.05 for one across that. Of the −0.52, −0.06 comes from the electrons with the atoms held, and −0.46 from the atoms' shifts, to which the vibration at 103 cm⁻¹ (52% O and 35% Ca, by kinetic energy) gives −0.26. The harvesting figure e₃₁,f²/ε is up to 2.9 GPa, with the normal along (x, y, z) = (0.40, 0.44, 0.81), where the film's relative permittivity is 10.4.", "In size, the largest longitudinal d is 3.4 pC/N, along (x, y, z) = (0.56, 0.56, 0.62). The largest voltage coefficient g of a plate with electrodes on its faces, which is d over the free crystal's permittivity, both along its normal, is 38.8 mV m/N, along (x, y, z) = (0.61, 0.55, 0.57). The largest shear coefficient of any cut is 11.7 pC/N in size, with the field along c, and the shear in the plane normal to the field. The hydrostatic coefficient, which is the polarisation that an equal pressure on all sides gives, is 0.7 pC/N in size. For a field along the polar axis, in whichever sense gives the larger result, the least of the three principal strain coefficients is −1.8 pC/N.", "The remaining notes are on the crystal's structure and ground state.", "Learned potentials relaxed some other structures of this formula and put them higher, and DFT didn't calculate them, so one may still be lower."]}, "run_times": {"this_property": ["r²SCAN DFPT Γ-point phonons, permittivity and Born charges with their ground state (24 atoms, 45 k-points, further k-points of its own for the field's response): 65 s on 16 vCPUs (AMD EPYC).", "r²SCAN single point with Berry-phase polarisation, 9 runs (24 atoms, 80 k-points): 11 to 16 s each on 16 vCPUs (AMD EPYC), summing to 2.0 min.", "Together these used 49 vCPU-minutes."]}}